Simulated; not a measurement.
{"material": "amorphous Nb₀.₇Al₀.₃O₂.₂ on monolayer WSe₂", "family": "amorphous insulators on monolayer channels", "design": {"channel": "WSe2", "host": "Nb", "guest": "Al", "share": 0.3, "nitrogen": 0}, "what": "one periodic stack of amorphous Nb₀.₇Al₀.₃O₂.₂ and monolayer WSe₂, with two interfaces", "formula": "Al12Nb28W12H8O92Se24", "method": "A stack is periodic, with one perfect trigonal prismatic sheet of 12 formula units between the two faces of a film of the insulator. The film was melted and quenched alone by the learned potential PET-MAD, with every mass set to 25 u, and four hydrogens on each face, which extra anions balance (two H₂O in an oxide). Restraints kept it within 21 Å, the anions apart, and each hydrogen on an anion near its face. That potential, with D3's dispersion, laid the sheet on the film and set the stack's height. Then r²SCAN+rVV10 relaxed its atoms for up to about eight steps at Γ, and r²SCAN at one other k-point lined up the sheet and the film's middle by the potentials at their atoms. The insulator's edges are medians over 6 cells of the glass alone, which PET-MAD quenched and r²SCAN relaxed. They are from PBE0 with 1/ε∞ of exact exchange, in one snapshot of PET-MAD's zero-point and 300 K vibrations. The sheet is cut from the 2H crystal, as r²SCAN+rVV10 relaxes that. Its edges are the free sheet's in HSE06, each moved as spin–orbit coupling moves r²SCAN's. The code is our DFT code, but for the crystal, the spin–orbit shifts and the glass's ε∞, which are VASP's.", "check_against_measurements": {"summary": "This method failed its check, against 20 barriers for holes by photoemission on MoS₂ and WS₂ of one or more layers. A change of insulator was 1.31 eV off (root mean square), where 0.5 was allowed and predicting no change gives 1.28. The values were 1.0 eV off, and the worst, one each of TiO₂ and ZnO, 2.5 eV. Three changes of channel on silica were 0.95 eV off, against 0.57. Six conduction edges by internal photoemission were from 0.4 eV too low to 1.4 eV too high. These figures are from before hydrogen was tethered to the anions in the melt. The channel's gap, which the barrier for electrons subtracts, is unchecked, as are the density, the permittivity and the bonds.", "properties": {}}, "caveats": ["The barriers rest on the dipoles of the film's faces, which the potential and the assumed amount of hydrogen set, and the standard errors leave that out. The potential feels no long-range field, and nothing keeps a film unpolarised. So a stack's barriers are for the film's middle, between faces whose own can differ by 2 eV. An insulator that is grown on a sheet may meet it quite differently, and its screening of the sheet's gap isn't included.", "A stack has a gap if r²SCAN gives it over 0.3 eV at its one k-point. The others are averaged in, and the mean is unsound if they are the majority.", "By our own rule, a cell is partly crystallised if its cations' strongest Bragg peak is over half a perfect crystal's. Glassy ones have 0.15 to 0.4 of it, and some lie between.", "The hybrid's gaps of these glasses can miss those of real films by about 2 eV either way. Silica's is 9.9 eV against a measured 8.9 (Afanas'ev and Stesmans, 2000).", "The quick quench leaves defects in some films, such as molecules of water, or silicon with under four anions."], "this_stack": {"electron_barrier_ev": -0.458, "hole_barrier_ev": 4.492, "r2scan_gap_at_one_k_point_ev": 0.856}, "mean_of_all_stacks": {"electron_barrier_ev": -0.098, "hole_barrier_ev": 4.133, "percent_with_a_gap": 100.0}, "partly_crystallised": false, "strongest_bragg_peak_of_the_cations": 0.242, "closest_pair_across_without_hydrogen": {"atoms": "Se–O", "angstrom": 2.83}, "hydrogens_on_no_anion": 0, "oxygens_with_two_or_more_hydrogens": 1, "quench_ps": 15.0, "structure_from_learned_potential": {"lattice_angstrom": [[11.424, 0.0, 0.0], [-5.712, 9.894, 0.0], [0.0, 0.0, 26.764]], "sites_fractional": [["W", 0.1614, 0.6542, 0.0686], ["Se", 0.8279, 0.3192, 0.0068], ["Se", 0.8279, 0.3209, 0.1306], ["W", 0.328, 0.9875, 0.0687], ["Se", 0.9952, 0.6545, 0.0064], ["Se", 0.9941, 0.6534, 0.1306], ["W", 0.1616, 0.1539, 0.0689], ["Se", 0.8284, 0.8206, 0.0066], ["Se", 0.8275, 0.8199, 0.1312], ["W", 0.3279, 0.4869, 0.0688], ["Se", 0.9952, 0.154, 0.0067], ["Se", 0.9949, 0.154, 0.1311], ["W", 0.495, 0.8214, 0.0684], ["Se", 0.1616, 0.4872, 0.0071], ["Se", 0.1613, 0.4874, 0.1309], ["W", 0.4943, 0.32, 0.0685], ["Se", 0.1614, 0.9873, 0.0066], ["Se", 0.1618, 0.9875, 0.131], ["W", 0.6618, 0.6542, 0.0687], ["Se", 0.3277, 0.3205, 0.0065], ["Se", 0.329, 0.3213, 0.131], ["W", 0.8285, 0.9872, 0.0689], ["Se", 0.4947, 0.6538, 0.0065], ["Se", 0.4946, 0.6544, 0.13], ["W", 0.6608, 0.1532, 0.0688], ["Se", 0.3278, 0.8206, 0.0064], ["Se", 0.3282, 0.8208, 0.1307], ["W", 0.8287, 0.4869, 0.0679], ["Se", 0.4949, 0.1539, 0.0063], ["Se", 0.4947, 0.1543, 0.1309], ["W", 0.9948, 0.8211, 0.0689], ["Se", 0.661, 0.4876, 0.0067], ["Se", 0.663, 0.4863, 0.1295], ["W", 0.9948, 0.3202, 0.0688], ["Se", 0.6624, 0.9876, 0.0065], ["Se", 0.6614, 0.987, 0.1309], ["Nb", 0.4017, 0.8288, 0.5473], ["O", 0.2409, 0.48, 0.5719], ["O", 0.2348, 0.3237, 0.4925], ["Nb", 0.6542, 0.3929, 0.6719], ["O", 0.1055, 0.4754, 0.4927], ["Nb", 0.0127, 0.3849, 0.5511], ["Nb", 0.7258, 0.3041, 0.4777], ["O", 0.6492, 0.9673, 0.6897], ["O", 0.4729, 0.8615, 0.7688], ["O", 0.522, 0.607, 0.3473], ["O", 0.3118, 0.7353, 0.4134], ["O", 0.8236, 0.4136, 0.6819], ["Al", 0.4816, 0.3476, 0.4579], ["O", 0.7094, 0.607, 0.3077], ["O", 0.2629, 0.5731, 0.3467], ["Nb", 0.6992, 0.0714, 0.3749], ["O", 0.5973, 0.5681, 0.2164], ["O", 0.3807, 0.6016, 0.8048], ["O", 0.5639, 0.1159, 0.3528], ["O", 0.0941, 0.0426, 0.5588], ["Al", 0.1583, 0.9173, 0.5529], ["O", 0.5056, 0.0215, 0.5837], ["O", 0.4465, 0.4524, 0.6158], ["O", 0.528, 0.2825, 0.611], ["O", 0.6072, 0.8474, 0.5396], ["O", 0.2544, 0.4788, 0.6793], ["O", 0.0377, 0.9561, 0.2943], ["O", 0.0921, 0.6845, 0.4335], ["Nb", 0.8748, 0.189, 0.7776], ["Nb", 0.1107, 0.7874, 0.7135], ["O", 0.7068, 0.6468, 0.5486], ["O", 0.4755, 0.553, 0.5235], ["Nb", 0.3121, 0.73, 0.8088], ["O", 0.8484, 0.4374, 0.4394], ["O", 0.0779, 0.122, 0.374], ["O", 0.5856, 0.5094, 0.4359], ["O", 0.3888, 0.7351, 0.611], ["O", 0.8147, 0.4262, 0.2892], ["O", 0.3036, 0.5058, 0.432], ["O", 0.3712, 0.83, 0.8687], ["O", 0.5698, 0.6945, 0.6508], ["O", 0.0601, 0.4134, 0.2784], ["O", 0.9993, 0.7985, 0.5859], ["O", 0.4257, 0.0801, 0.7739], ["O", 0.1497, 0.588, 0.8305], ["Nb", 0.069, 0.0208, 0.6323], ["Al", 0.0984, 0.3258, 0.6728], ["O", 0.122, 0.1898, 0.6542], ["O", 0.4602, 0.2989, 0.7087], ["Nb", 0.1895, 0.2898, 0.4182], ["O", 0.1639, 0.2471, 0.2618], ["Nb", 0.434, 0.2462, 0.773], ["O", 0.9468, 0.713, 0.7423], ["O", 0.1997, 0.41, 0.8804], ["O", 0.7598, 0.8034, 0.7344], ["O", 0.9474, 0.3049, 0.8302], ["O", 0.9751, 0.6866, 0.2881], ["Nb", 0.5861, 0.6529, 0.2677], ["O", 0.8356, 0.2802, 0.5269], ["O", 0.877, 0.9328, 0.6379], ["Nb", 0.8703, 0.6319, 0.5593], ["Al", 0.1096, 0.1749, 0.5219], ["Al", 0.9292, 0.38, 0.3201], ["O", 0.349, 0.6815, 0.5085], ["Nb", 0.4427, 0.0919, 0.6284], ["O", 0.8188, 0.6265, 0.3833], ["Nb", 0.9295, 0.9592, 0.4225], ["O", 0.3026, 0.2909, 0.8015], ["O", 0.8162, 0.8444, 0.4734], ["Nb", 0.1615, 0.131, 0.3105], ["Al", 0.062, 0.4412, 0.8673], ["O", 0.5813, 0.3535, 0.8103], ["O", 0.5791, 0.8104, 0.2422], ["O", 0.3322, 0.1437, 0.3139], ["Nb", 0.8969, 0.7594, 0.3209], ["O", 0.1093, 0.9437, 0.6884], ["O", 0.6786, 0.5285, 0.7157], ["O", 0.3775, 0.5505, 0.258], ["Nb", 0.2285, 0.4356, 0.2944], ["O", 0.0202, 0.2292, 0.5571], ["O", 0.3458, 0.2499, 0.4167], ["O", 0.2371, 0.817, 0.5575], ["O", 0.2609, 0.34, 0.3466], ["Nb", 0.7083, 0.8472, 0.675], ["O", 0.7, 0.4154, 0.5238], ["Nb", 0.3651, 0.5636, 0.625], ["Al", 0.6344, 0.5363, 0.3718], ["O", 0.5506, 0.877, 0.3569], ["Al", 0.7755, 0.6633, 0.7564], ["Nb", 0.4537, 0.1866, 0.3692], ["O", 0.8031, 0.9737, 0.3851], ["O", 0.7399, 0.4614, 0.8985], ["O", 0.7847, 0.821, 0.2779], ["O", 0.9869, 0.4666, 0.9178], ["O", 0.8696, 0.0282, 0.7947], ["O", 0.6987, 0.1475, 0.7664], ["O", 0.5872, 0.1805, 0.6819], ["O", 0.0879, 0.6531, 0.6703], ["Nb", 0.2654, 0.8761, 0.446], ["O", 0.0632, 0.3439, 0.4065], ["Nb", 0.631, 0.7325, 0.5019], ["O", 0.3136, 0.9961, 0.3957], ["Nb", 0.5537, 0.4462, 0.5637], ["O", 0.166, 0.9289, 0.487], ["O", 0.0459, 0.1172, 0.4619], ["O", 0.9539, 0.5237, 0.5805], ["Al", 0.9149, 0.6151, 0.4315], ["Al", 0.2989, 0.5056, 0.5036], ["O", 0.0169, 0.3787, 0.6303], ["O", 0.2573, 0.028, 0.6084], ["O", 0.741, 0.6363, 0.818], ["O", 0.5597, 0.7453, 0.4396], ["Al", 0.6542, 0.495, 0.8526], ["O", 0.3768, 0.9511, 0.6838], ["O", 0.4198, 0.9374, 0.4841], ["Nb", 0.3447, 0.4464, 0.8408], ["O", 0.7237, 0.5153, 0.6149], ["O", 0.9092, 0.6626, 0.4941], ["O", 0.0105, 0.51, 0.3638], ["O", 0.4959, 0.4809, 0.8755], ["O", 0.9888, 0.8614, 0.3865], ["Al", 0.968, 0.4965, 0.6457], ["O", 0.9933, 0.2674, 0.725], ["O", 0.8296, 0.2084, 0.3356], ["O", 0.7178, 0.14, 0.4372], ["O", 0.5545, 0.2422, 0.443], ["Nb", 0.1447, 0.5469, 0.4107], ["Nb", 0.5282, 0.016, 0.7289], ["O", 0.2172, 0.7927, 0.7674], ["Nb", 0.4518, 0.7058, 0.3833], ["O", 0.572, 0.3644, 0.351], ["O", 0.4414, 0.3092, 0.5215], ["H", 0.8681, 0.5278, 0.284], ["H", 0.7291, 0.4064, 0.3049], ["H", 0.4924, 0.7888, 0.2288], ["H", 0.8178, 0.9099, 0.2643], ["H", 0.8284, 0.9389, 0.7789], ["H", 0.6895, 0.3771, 0.9159], ["H", 0.4549, 0.9151, 0.8682], ["H", 0.908, 0.4753, 0.9106]]}, "structure_after_r2scan": {"lattice_angstrom": [[11.424, 0.0, 0.0], [-5.712, 9.894, 0.0], [0.0, 0.0, 26.764]], "sites_fractional": [["W", 0.1349, 0.6247, 0.0692], ["Se", 0.8021, 0.2911, 0.0062], ["Se", 0.8017, 0.2914, 0.1313], ["W", 0.3016, 0.9576, 0.0691], ["Se", 0.9692, 0.6264, 0.0069], ["Se", 0.9677, 0.6241, 0.1317], ["W", 0.1352, 0.1251, 0.0693], ["Se", 0.802, 0.7911, 0.0065], ["Se", 0.8009, 0.7914, 0.1316], ["W", 0.3018, 0.4579, 0.0692], ["Se", 0.969, 0.125, 0.0065], ["Se", 0.968, 0.1245, 0.1315], ["W", 0.4678, 0.7916, 0.0684], ["Se", 0.1361, 0.4584, 0.0071], ["Se", 0.1351, 0.4578, 0.1317], ["W", 0.4672, 0.2899, 0.0689], ["Se", 0.1345, 0.9579, 0.007], ["Se", 0.1353, 0.9584, 0.1317], ["W", 0.6351, 0.6251, 0.069], ["Se", 0.301, 0.2913, 0.0065], ["Se", 0.3023, 0.2916, 0.1318], ["W", 0.8021, 0.958, 0.0687], ["Se", 0.4679, 0.6243, 0.0063], ["Se", 0.4683, 0.6257, 0.1307], ["W", 0.6351, 0.1253, 0.0686], ["Se", 0.3004, 0.7908, 0.0064], ["Se", 0.302, 0.7913, 0.1315], ["W", 0.8026, 0.4578, 0.0685], ["Se", 0.4676, 0.1239, 0.0063], ["Se", 0.4685, 0.1244, 0.1314], ["W", 0.9679, 0.7915, 0.0695], ["Se", 0.6337, 0.4573, 0.0072], ["Se", 0.6355, 0.4563, 0.1303], ["W", 0.9685, 0.2914, 0.069], ["Se", 0.6353, 0.9584, 0.0062], ["Se", 0.6351, 0.9587, 0.1306], ["Nb", 0.4105, 0.8383, 0.5474], ["O", 0.2486, 0.487, 0.5722], ["O", 0.2404, 0.3321, 0.4926], ["Nb", 0.6598, 0.398, 0.6715], ["O", 0.1146, 0.485, 0.4936], ["Nb", 0.0215, 0.3927, 0.5517], ["Nb", 0.7316, 0.3086, 0.4772], ["O", 0.655, 0.9737, 0.6889], ["O", 0.4773, 0.8654, 0.768], ["O", 0.5269, 0.6116, 0.3489], ["O", 0.3178, 0.7433, 0.4138], ["O", 0.83, 0.4203, 0.6819], ["Al", 0.489, 0.3545, 0.4572], ["O", 0.7166, 0.6163, 0.3088], ["O", 0.2676, 0.5807, 0.3468], ["Nb", 0.7062, 0.0773, 0.3737], ["O", 0.6112, 0.5839, 0.2169], ["O", 0.3905, 0.6094, 0.8054], ["O", 0.5705, 0.1228, 0.3521], ["O", 0.105, 0.0521, 0.5592], ["Al", 0.1649, 0.924, 0.5535], ["O", 0.516, 0.0315, 0.5829], ["O", 0.4542, 0.4584, 0.6159], ["O", 0.5349, 0.2904, 0.611], ["O", 0.615, 0.8545, 0.5393], ["O", 0.2654, 0.4898, 0.6793], ["O", 0.0459, 0.9641, 0.2952], ["O", 0.0969, 0.6896, 0.4325], ["Nb", 0.885, 0.1958, 0.7771], ["Nb", 0.1128, 0.7918, 0.7146], ["O", 0.7122, 0.6511, 0.5476], ["O", 0.4811, 0.5597, 0.5238], ["Nb", 0.3163, 0.7328, 0.8089], ["O", 0.8522, 0.4429, 0.439], ["O", 0.0841, 0.1276, 0.3746], ["O", 0.5936, 0.5178, 0.4367], ["O", 0.397, 0.743, 0.6103], ["O", 0.8147, 0.4303, 0.2889], ["O", 0.3096, 0.5133, 0.432], ["O", 0.3666, 0.823, 0.87], ["O", 0.5799, 0.7037, 0.6475], ["O", 0.0664, 0.4258, 0.2775], ["O", 0.0054, 0.8059, 0.5864], ["O", 0.4368, 0.0897, 0.7738], ["O", 0.1524, 0.5876, 0.8255], ["Nb", 0.0786, 0.0311, 0.6326], ["Al", 0.1097, 0.3366, 0.673], ["O", 0.1338, 0.201, 0.6542], ["O", 0.4673, 0.3052, 0.7092], ["Nb", 0.1948, 0.2957, 0.4183], ["O", 0.1661, 0.2541, 0.2617], ["Nb", 0.4414, 0.2558, 0.774], ["O", 0.9496, 0.7167, 0.7435], ["O", 0.2075, 0.4203, 0.8809], ["O", 0.7661, 0.811, 0.7316], ["O", 0.956, 0.3061, 0.8306], ["O", 0.9822, 0.6938, 0.2905], ["Nb", 0.5944, 0.6633, 0.2679], ["O", 0.846, 0.2905, 0.526], ["O", 0.8876, 0.9477, 0.6371], ["Nb", 0.8767, 0.6379, 0.5601], ["Al", 0.117, 0.1832, 0.5224], ["Al", 0.9325, 0.3861, 0.3178], ["O", 0.3559, 0.6899, 0.509], ["Nb", 0.4514, 0.0988, 0.6285], ["O", 0.8245, 0.6359, 0.3845], ["Nb", 0.9373, 0.9657, 0.4229], ["O", 0.3111, 0.3002, 0.802], ["O", 0.8231, 0.8501, 0.474], ["Nb", 0.1675, 0.1393, 0.3104], ["Al", 0.0684, 0.4474, 0.8671], ["O", 0.591, 0.3668, 0.8086], ["O", 0.5818, 0.8189, 0.2461], ["O", 0.3388, 0.1531, 0.3138], ["Nb", 0.9045, 0.7689, 0.3215], ["O", 0.1144, 0.9494, 0.6883], ["O", 0.6846, 0.5366, 0.7135], ["O", 0.3847, 0.5533, 0.2588], ["Nb", 0.2321, 0.4399, 0.2923], ["O", 0.0261, 0.2348, 0.5579], ["O", 0.353, 0.2602, 0.416], ["O", 0.247, 0.8274, 0.5592], ["O", 0.2627, 0.347, 0.3464], ["Nb", 0.7161, 0.8574, 0.6728], ["O", 0.7039, 0.4184, 0.5234], ["Nb", 0.3753, 0.5722, 0.6247], ["Al", 0.6417, 0.5456, 0.3722], ["O", 0.5575, 0.8837, 0.3572], ["Al", 0.7774, 0.67, 0.7553], ["Nb", 0.4613, 0.1943, 0.3684], ["O", 0.8109, 0.9796, 0.3854], ["O", 0.7558, 0.4803, 0.896], ["O", 0.7927, 0.8328, 0.2804], ["O", 0.9937, 0.4796, 0.9154], ["O", 0.8847, 0.0361, 0.7912], ["O", 0.7081, 0.1535, 0.7656], ["O", 0.5954, 0.1891, 0.6811], ["O", 0.093, 0.6597, 0.6708], ["Nb", 0.2702, 0.8819, 0.4451], ["O", 0.0678, 0.3497, 0.4079], ["Nb", 0.6378, 0.7394, 0.501], ["O", 0.3198, 0.0065, 0.3964], ["Nb", 0.5591, 0.4527, 0.5628], ["O", 0.1691, 0.9296, 0.4875], ["O", 0.0548, 0.1234, 0.4626], ["O", 0.9607, 0.5298, 0.5809], ["Al", 0.9198, 0.6209, 0.4318], ["Al", 0.304, 0.5139, 0.5033], ["O", 0.0264, 0.3874, 0.6306], ["O", 0.2652, 0.0356, 0.6093], ["O", 0.7364, 0.6459, 0.8161], ["O", 0.5617, 0.7494, 0.44], ["Al", 0.6603, 0.5075, 0.8531], ["O", 0.3889, 0.9601, 0.683], ["O", 0.424, 0.9442, 0.484], ["Nb", 0.3525, 0.4546, 0.8422], ["O", 0.7319, 0.522, 0.6139], ["O", 0.916, 0.665, 0.4948], ["O", 0.0129, 0.5118, 0.3634], ["O", 0.5017, 0.4863, 0.8772], ["O", 0.9983, 0.8692, 0.3877], ["Al", 0.9745, 0.5028, 0.6461], ["O", 0.0042, 0.2804, 0.725], ["O", 0.8365, 0.2151, 0.3347], ["O", 0.7234, 0.1454, 0.436], ["O", 0.5604, 0.2488, 0.4421], ["Nb", 0.1501, 0.5532, 0.409], ["Nb", 0.5346, 0.0228, 0.7311], ["O", 0.2242, 0.8012, 0.7667], ["Nb", 0.456, 0.711, 0.3823], ["O", 0.5798, 0.3733, 0.3517], ["O", 0.4468, 0.3151, 0.5208], ["H", 0.8648, 0.5305, 0.283], ["H", 0.7283, 0.4078, 0.3047], ["H", 0.517, 0.8025, 0.2199], ["H", 0.8295, 0.9152, 0.2613], ["H", 0.8366, 0.9459, 0.7761], ["H", 0.71, 0.4214, 0.9237], ["H", 0.4482, 0.9038, 0.8798], ["H", 0.9164, 0.491, 0.9078]]}, "definitions": "The barrier for holes is the channel's valence edge less the insulator's, and that for electrons is the insulator's conduction edge less the channel's. By our own rule, the glass's valence edge passes over one filled level for every 20 anions, which in oxides usually puts it 0.2 to 0.7 eV under the highest, and with nitrogen can put it further. Its conduction edge passes over up to as many empty levels that are spread over fewer than ten atoms.", "run_times": ["r²SCAN and HSE06 on the channel in our DFT code, 2 runs (3 to 12 atoms): 24 to 45 s each on 16 vCPUs (AMD EPYC, Intel Xeon).", "melt, quench and vibrations of the glass with PET-MAD, 6 runs (96 atoms): 1,932 to 2,363 s each on 4 vCPUs (AMD EPYC).", "r²SCAN relaxation of the glass in our DFT code, 6 runs (96 atoms): 235 to 810 s each on 16 vCPUs (AMD EPYC, Intel Xeon).", "levels of the glass in our DFT code, once with HSE06 and twice with dielectric-dependent PBE0, 6 runs (96 atoms): 204 to 432 s each on 16 vCPUs (AMD EPYC, Intel Xeon).", "melt and quench of the film with PET-MAD, 16 runs (140 atoms): 1,590 to 2,674 s each on 4 vCPUs (AMD EPYC).", "relaxation of the sheet on the film with PET-MAD and D3, 16 runs (176 atoms): 447 to 1,049 s each on 4 vCPUs (AMD EPYC).", "r²SCAN+rVV10 relaxation of the stack in our DFT code, 16 runs (176 atoms): 77 to 198 s each on 16 vCPUs (AMD EPYC, Intel Xeon)."]}